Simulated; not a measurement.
{"formula": "Sr4AsSe2Cl", "space_group": "I4/mmm", "property": "orbital make-up of the electronic states", "method": {"name": "r²SCAN+rVV10, with Löwdin's projections of the states", "program": "our DFT code", "known_error": "In our tests on 61 crystals, our DFT code and VASP agreed within 0.05 eV on a centre and 1 point on a share nine times in ten, but another choice of orbitals often changes a share by 10 to 60% of itself, and typically moves a centre by 0.1 eV, or by 0.3 for an early metal's d and 0.7 for a metal's p."}, "notes": ["Our DFT code projects the states on free atoms' orbitals, made orthogonal by Löwdin's method, and our own script averages over energy, so counts and shares are approximate.", "A shell's centre is the mean energy of the middle 80% of its filled states, over all its element's atoms, and its marks are the means around their 10% and 90% points. Its count includes its share of the bonds, so a formally empty shell has one too.", "Energies are from the valence-band top, and states are counted down to −17 eV. A shell may have gaps between its marks, so its centre is a mean and needn't be a level. Weight in a distant band can pull a mark far out, and the centre too.", "The shares of the highest filled and the lowest empty state are means over any states that are degenerate with them. Those within 0.3 eV can differ, since a flatter band nearby can outweigh that state.", "The rest of the states lies in shells that aren't named, such as most elements' outer s, or in no orbital, as between the atoms. Most metals' empty p shells aren't projected on, so their neighbours' counts and shares take in part of that weight.", "The empty d shell of Sr is projected on for the shares, and not for the counts.", "The d shell of Sr is wide enough to take in part of the neighbours' states, so its weight in the filled states can be too high.", "These states are calculated without spin–orbit coupling, which would split Se 4p.", "The remaining notes are on the crystal's structure and ground state.", "The gap in r²SCAN+rVV10 is typically 20 to 30% too narrow, by our tests."], "values": {"filled_shells": {"As 4s": {"electrons_per_atom": 1.8, "centre_eV": -8.81, "lower_mark_eV": -8.9, "upper_mark_eV": -8.7}, "As 4p": {"electrons_per_atom": 5.0, "centre_eV": -0.65, "lower_mark_eV": -1.3, "upper_mark_eV": -0.3}, "Se 4p": {"electrons_per_atom": 5.4, "centre_eV": -2.36, "lower_mark_eV": -2.9, "upper_mark_eV": -1.7}, "Cl 3p": {"electrons_per_atom": 5.8, "centre_eV": -5.27, "lower_mark_eV": -5.5, "upper_mark_eV": -5.1}}, "shares_within_0.3_eV_of_the_valence_band_top_percent": {"As 4p": 75, "Sr 4d": 17, "Se 4p": 4, "Cl 3p": 1, "the rest": 4}, "shares_within_0.3_eV_of_the_conduction_band_bottom_percent": {"Sr 4d": 95, "Se 4p": 1, "As 4p": 1, "the rest": 3}, "shares_of_the_highest_filled_state_percent": {"As 4p": 85, "Sr 4d": 8, "Se 4p": 3, "the rest": 4}, "shares_of_the_lowest_empty_state_percent": {"Sr 4d": 98, "the rest": 2}}, "structure": {"cell": {"a": 6.209, "c": 12.579}, "sites": [["Sr", "4c", 0, 0.5, 0], ["Sr", "4e", 0, 0, 0.2388], ["As", "2a", 0, 0, 0], ["Se", "4d", 0, 0.5, 0.25], ["Cl", "2b", 0, 0, 0.5]], "relaxed_in": "r²SCAN+rVV10", "starting_structure": "a calculated one from the Alexandria database"}, "ground_state": {"method": "r²SCAN+rVV10", "program": "our DFT code", "energy_above_hull_meV_per_atom": 3, "magnetic_order": "none"}, "run_times": {"this_property": ["Our DFT code, r²SCAN+rVV10 single point with density of states, 2 runs (8 atoms, 5×5×5 k-mesh, 10×10×10 k-mesh for the density of states): 8 to 14 s each on 16 vCPUs (AMD EPYC).", "Of these, the runs added for the analysis of the shells (methods run: r²SCAN+rVV10) used 2.1 vCPU-minutes.", "Of these, the runs added for the analysis of the band edges (methods run: r²SCAN+rVV10) used 3.7 vCPU-minutes.", "A calculation may also rest on runs that weren't added for it."]}}